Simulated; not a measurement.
{"material": "amorphous SiO₂/largely crystalline HfO₂ with an oxide layer of Sm, at 3.6×10¹⁴ cations/cm²", "family": "thinner and thicker dipole layers between amorphous silica and largely crystalline hafnia", "design": {"dopant": "Sm", "codopant": null, "share": 50, "cations": 4}, "added_cations_1e14_per_cm2": {"Sm": 3.63}, "method": "Learned potentials made this structure. NEP89 quenched the two films, and PET-MAD relaxed them, and then, with every mass set to 25 u, melted the middle of the stack at 5000 K, held it at 3200 K for 4.5 ps, cooled it to 1400 K in 9 ps and then to 100 K, and relaxed it. r²SCAN in our DFT code at 500 eV (PAW, Γ point, dipole correction) then relaxed it for up to 12 steps, towards 0.12 eV/Å. Atoms tagged 0 stayed where the potentials put them, and those tagged 2 moved as one body. The undoped stacks' and crystalline oxides' values were calculated beforehand in our DFT code, with the same PAW files. A threshold shift is the vacuum step of a blank, which is the same stack with a layer of HfO₂, less this stack's. The learned potential is poor for open 4f shells, so it melted Y in place of Sm, and only the DFT relaxation tells the two apart. There Sm is trivalent, with its 4f electrons held in the core, so their levels are left out of the gap. The blank's layer has as many cations as this one. What HSE06 adds to the blank is taken from a blank with eight. No cell was tested for whether bonds still join the silica to the hafnia.", "check_against_measurements": "At this dose the method failed its check. With La, Al and Y, mean shifts from the blank were 0.165 V off, where predicting no shift gives 0.166, though the three came out in the measured order. From the stack with no layer, which wasn't the check's zero, they were 0.05 V off. The measured values were interpolated or scaled from other doses, and the other elements and quantities are unchecked at this one. No measured shift was compared for Sm.", "limits": "There is no silicon channel, gate metal or fixed charge, and the layer was put at the interface by hand. The potentials have no explicit long-range electrostatics. PET-MAD's energies favour large dipoles more than r²SCAN's do, so it probably exaggerates differences between layers. The slab's free faces can set its gap. The melt's height is fixed by an assumed volume for each oxide, which the added thickness mostly repeats.", "note": "This is one small glass. Its step scatters from glass to glass by 0.6 to 1.2 V, depending on the layer, so only the mean of many is a prediction. A state's shares are as our DFT code divides it among the atoms, and another division would give other shares.", "caution": "Some of these results are doubtful; see the notes after them.", "zero_of_the_shifts": "The blank only adds HfO₂ to HfO₂, which should shift nothing, yet its vacuum step lies 0.21 ± 0.05 V from that of the stack with no layer, for an unknown cause. So the zero of these shifts is unsure by about that much, and those from the blank were mostly more negative than the measured ones.", "threshold_shift_of_all_cells_V": {"mean": -0.344, "standard_error": 0.074, "cells": 128, "mean_from_the_stack_with_no_layer": -0.13}, "r2SCAN": {"vacuum_step_hafnia_less_silica_eV": -0.787, "slab_gap_eV": 4.096, "highest_filled_state_shares": {"Si": 0.0, "O": 0.95, "Hf": 0.05, "Sm": 0.0}, "lowest_empty_state_shares": {"Si": 0.0, "O": 0.44, "Hf": 0.55, "Sm": 0.01}, "threshold_shift_V": -0.445, "largest_force_left_eV_per_angstrom": 0.116, "dopants": {"Sm": {"effective_coordination_number": 5.85, "oxygen_bond_angstrom": 2.356, "share_of_its_oxygens_on_Si": 0.45, "share_of_its_oxygens_on_Hf": 0.7}}, "Si_O_Si_bridges": 43, "oxygens_on_one_Si": 10, "O_O_bonds": 0}, "structure_from_the_learned_potentials": {"cell_angstrom": [10.5, 10.5, 28.0], "elements": "Si Si O O Si O Si O Si Si O O O O O O Si O O Si O O Si O O O O O Si O O O O Si O O Si Si O O Si O Si Si O O Si Si O O O O O O Si O O O O O O O Si O O Si O Si Si O O Si O O O Hf Hf O Hf Hf O Hf Hf O O O O O O Hf O O O O O O O O O Hf Hf O O O Hf Hf O O O Hf O O O O Hf O Hf O O Hf Hf O Hf Hf Hf Hf O O O O O Hf O Hf O O O O O Hf O O O Hf O O Sm O O Sm O Sm O Sm", "tags": "1010111100011110001000011011000000011001111000111010100111000110000100011122122211121221221112212221211211121222212111221211212111222211212111221111111111", "positions_angstrom": [[9.824, 3.264, 12.273], [3.743, 7.962, 6.4], [0.214, 6.271, 12.576], [6.683, 7.696, 8.295], [9.294, 6.107, 11.883], [1.233, 7.801, 9.726], [5.813, 9.99, 12.57], [2.704, 5.619, 9.504], [7.82, 4.75, 7.453], [2.595, 2.684, 7.729], [5.491, 1.182, 6.566], [1.686, 9.269, 12.36], [5.436, 6.069, 13.434], [4.716, 0.066, 13.6], [5.671, 10.164, 10.951], [7.615, 5.301, 8.971], [2.109, 6.927, 8.709], [10.08, 1.79, 8.565], [6.165, 6.682, 10.765], [6.416, 6.373, 9.179], [4.412, 10.348, 8.528], [3.906, 3.559, 8.048], [4.159, 0.345, 6.992], [7.219, 0.334, 12.994], [5.973, 8.417, 12.804], [9.396, 4.462, 7.289], [2.726, 8.996, 14.884], [4.166, 1.653, 10.683], [6.806, 7.455, 6.683], [1.114, 6.364, 7.577], [6.284, 1.548, 9.062], [2.072, 2.208, 9.165], [2.573, 7.153, 5.548], [4.028, 4.717, 9.169], [5.128, 5.672, 8.516], [0.104, 2.718, 10.956], [10.102, 7.963, 9.803], [6.64, 1.864, 7.497], [7.368, 5.939, 6.427], [0.457, 3.472, 13.425], [0.452, 10.037, 11.66], [8.992, 4.528, 11.746], [7.123, 2.005, 13.133], [9.496, 8.738, 6.755], [3.752, 9.564, 6.1], [1.523, 3.654, 7.056], [1.625, 8.462, 13.778], [0.654, 1.78, 9.777], [4.595, 4.195, 10.558], [0.493, 5.216, 5.36], [7.992, 6.749, 12.644], [6.892, 3.44, 7.22], [8.643, 2.407, 12.954], [9.544, 8.254, 8.316], [1.056, 6.641, 5.985], [9.358, 6.662, 10.348], [9.831, 9.074, 10.958], [1.019, 0.356, 10.403], [3.296, 7.754, 7.964], [2.926, 1.389, 6.838], [8.011, 1.134, 7.1], [0.137, 8.75, 14.396], [4.602, 2.947, 11.582], [10.473, 7.84, 5.802], [5.292, 7.533, 6.067], [9.605, 1.288, 7.071], [10.063, 10.273, 6.69], [5.113, 0.659, 9.796], [0.107, 3.94, 6.352], [7.954, 8.522, 6.213], [10.096, 2.412, 5.963], [6.382, 6.875, 12.395], [3.257, 3.865, 17.228], [8.633, 8.211, 17.766], [2.006, 3.719, 20.823], [8.726, 0.218, 22.205], [7.185, 1.928, 16.509], [4.724, 7.223, 20.63], [3.479, 0.22, 22.215], [6.14, 1.969, 21.104], [5.908, 3.705, 16.85], [3.632, 0.216, 15.33], [1.745, 0.31, 18.473], [9.976, 3.722, 20.619], [0.636, 1.997, 18.942], [9.975, 0.22, 20.623], [4.775, 1.973, 22.581], [5.967, 8.862, 18.934], [4.725, 0.223, 20.627], [0.892, 5.47, 21.105], [9.062, 1.074, 15.504], [0.614, 6.858, 16.73], [4.868, 9.076, 16.587], [9.974, 7.221, 20.62], [2.005, 7.222, 20.825], [3.454, 1.564, 18.715], [10.023, 1.972, 22.579], [7.583, 8.971, 22.629], [7.582, 5.466, 22.634], [9.095, 10.01, 14.26], [6.14, 8.97, 21.107], [0.518, 3.786, 16.655], [4.926, 1.334, 16.485], [2.332, 1.97, 22.64], [10.2, 7.308, 18.395], [7.027, 8.701, 16.812], [3.464, 6.676, 17.142], [2.333, 8.97, 22.639], [0.77, 9.014, 18.964], [3.477, 7.22, 22.217], [7.254, 0.22, 20.813], [4.725, 3.727, 20.629], [2.005, 0.22, 20.827], [3.363, 9.429, 18.678], [0.892, 1.969, 21.108], [6.029, 1.986, 18.961], [7.106, 5.203, 17.585], [5.729, 5.326, 18.975], [10.024, 8.966, 22.579], [8.728, 7.216, 22.206], [10.08, 3.765, 18.462], [7.581, 1.967, 22.628], [5.07, 0.248, 18.352], [4.319, 7.752, 18.528], [0.891, 8.969, 21.108], [1.895, 5.364, 16.818], [7.255, 3.72, 20.814], [7.618, 8.976, 15.001], [8.35, 3.249, 17.474], [1.762, 0.457, 16.543], [7.251, 7.218, 20.821], [3.477, 3.72, 22.216], [10.024, 5.467, 22.576], [8.728, 3.717, 22.204], [0.928, 5.358, 18.898], [10.21, 0.398, 12.795], [4.774, 5.47, 22.591], [6.577, 2.43, 14.599], [2.332, 5.47, 22.636], [4.552, 3.349, 18.55], [2.842, 5.1, 14.996], [8.879, 5.544, 18.452], [4.776, 8.972, 22.585], [6.138, 5.467, 21.112], [6.353, 6.731, 16.588], [2.797, 1.91, 14.737], [4.227, 7.203, 14.98], [7.027, 0.18, 17.389], [2.485, 7.108, 13.505], [4.315, 3.404, 15.095], [6.133, 2.62, 12.04], [2.012, 5.096, 12.926], [3.726, 3.472, 12.818], [0.676, 2.115, 15.266]]}, "structure_after_r2SCAN": {"cell_angstrom": [10.5, 10.5, 28.0], "elements": "Si Si O O Si O Si O Si Si O O O O O O Si O O Si O O Si O O O O O Si O O O O Si O O Si Si O O Si O Si Si O O Si Si O O O O O O Si O O O O O O O Si O O Si O Si Si O O Si O O O Hf Hf O Hf Hf O Hf Hf O O O O O O Hf O O O O O O O O O Hf Hf O O O Hf Hf O O O Hf O O O O Hf O Hf O O Hf Hf O Hf Hf Hf Hf O O O O O Hf O Hf O O O O O Hf O O O Hf O O Sm O O Sm O Sm O Sm", "tags": "1010111100011110001000011011000000011001111000111010100111000110000100011122122211121221221112212221211211121222212111221211212111222211212111221111111111", "positions_angstrom": [[9.744, 3.226, 12.171], [3.743, 7.962, 6.4], [0.235, 6.113, 12.446], [6.683, 7.696, 8.295], [9.295, 6.048, 11.818], [1.236, 7.816, 9.707], [5.804, 9.782, 12.472], [2.704, 5.613, 9.51], [7.82, 4.75, 7.453], [2.595, 2.684, 7.729], [5.491, 1.182, 6.566], [1.85, 9.137, 12.142], [5.694, 5.75, 13.362], [4.792, -0.004, 13.47], [5.7, 10.003, 10.858], [7.615, 5.301, 8.971], [2.109, 6.927, 8.709], [10.08, 1.79, 8.565], [6.184, 6.631, 10.752], [6.416, 6.373, 9.179], [4.412, 10.348, 8.528], [3.906, 3.559, 8.048], [4.159, 0.345, 6.992], [7.298, -0.002, 12.846], [5.804, 8.206, 12.796], [9.396, 4.462, 7.289], [2.863, 8.709, 14.597], [4.154, 1.527, 10.601], [6.806, 7.455, 6.683], [1.114, 6.364, 7.577], [6.284, 1.548, 9.062], [2.072, 2.208, 9.165], [2.573, 7.153, 5.548], [4.028, 4.717, 9.169], [5.128, 5.672, 8.516], [0.189, 2.956, 10.856], [10.108, 7.945, 9.801], [6.64, 1.864, 7.497], [7.368, 5.939, 6.427], [0.292, 3.33, 13.399], [0.571, 9.984, 11.656], [8.803, 4.494, 11.836], [7.226, 1.69, 12.937], [9.496, 8.738, 6.755], [3.752, 9.564, 6.1], [1.523, 3.654, 7.056], [1.776, 8.19, 13.48], [0.644, 1.851, 9.771], [4.6, 4.111, 10.534], [0.493, 5.216, 5.36], [8.078, 6.88, 12.537], [6.892, 3.44, 7.22], [8.691, 2.047, 12.438], [9.544, 8.254, 8.316], [1.056, 6.641, 5.985], [9.388, 6.605, 10.285], [9.878, 9.037, 11.007], [0.946, 0.441, 10.439], [3.296, 7.754, 7.964], [2.926, 1.389, 6.838], [8.011, 1.134, 7.1], [0.268, 8.396, 14.084], [4.652, 2.79, 11.48], [10.473, 7.84, 5.802], [5.292, 7.533, 6.067], [9.605, 1.288, 7.071], [10.063, 10.273, 6.69], [5.159, 0.578, 9.768], [0.107, 3.94, 6.352], [7.954, 8.522, 6.213], [10.096, 2.412, 5.963], [6.451, 6.747, 12.363], [3.499, 3.468, 17.049], [8.792, 7.599, 17.558], [2.246, 3.17, 20.629], [8.965, -0.331, 22.011], [7.334, 1.461, 16.359], [4.964, 6.675, 20.435], [3.719, -0.328, 22.02], [6.38, 1.421, 20.91], [6.15, 3.289, 16.697], [3.736, -0.116, 15.247], [1.959, -0.26, 18.319], [10.216, 3.174, 20.425], [0.862, 1.446, 18.761], [10.215, -0.328, 20.428], [5.015, 1.425, 22.387], [6.221, 8.37, 18.751], [4.964, -0.325, 20.433], [1.132, 4.922, 20.91], [9.045, 0.527, 15.28], [0.735, 6.353, 16.506], [5.017, 8.743, 16.399], [10.214, 6.673, 20.426], [2.245, 6.674, 20.63], [3.658, 1.033, 18.522], [10.263, 1.424, 22.385], [7.823, 8.422, 22.434], [7.822, 4.917, 22.44], [9.11, 9.523, 13.993], [6.38, 8.422, 20.912], [0.706, 3.291, 16.492], [5.13, 0.979, 16.334], [2.572, 1.422, 22.446], [10.395, 6.758, 18.213], [7.213, 8.26, 16.682], [3.533, 6.258, 17.01], [2.573, 8.422, 22.445], [0.973, 8.456, 18.767], [3.717, 6.672, 22.022], [7.494, -0.329, 20.619], [4.965, 3.179, 20.435], [2.244, -0.328, 20.632], [3.61, 8.848, 18.543], [1.132, 1.421, 20.914], [6.257, 1.472, 18.759], [7.301, 4.778, 17.424], [5.952, 4.796, 18.821], [10.264, 8.418, 22.385], [8.968, 6.668, 22.012], [10.284, 3.209, 18.276], [7.821, 1.419, 22.434], [5.255, -0.287, 18.188], [4.619, 7.166, 18.33], [1.131, 8.421, 20.914], [2.035, 4.886, 16.65], [7.495, 3.172, 20.62], [7.762, 8.425, 14.833], [8.572, 2.71, 17.298], [1.949, -0.058, 16.4], [7.491, 6.67, 20.627], [3.717, 3.171, 22.021], [10.263, 4.919, 22.382], [8.968, 3.169, 22.01], [1.127, 4.846, 18.707], [10.475, 0.268, 12.928], [5.014, 4.922, 22.397], [6.851, 2.127, 14.437], [2.571, 4.922, 22.441], [4.77, 2.814, 18.35], [2.928, 4.81, 14.8], [9.08, 4.996, 18.296], [5.016, 8.424, 22.391], [6.377, 4.919, 20.918], [6.304, 6.371, 16.68], [2.888, 1.559, 14.64], [4.306, 6.88, 14.834], [7.208, -0.308, 17.214], [2.636, 6.855, 13.141], [4.497, 3.075, 14.916], [6.158, 2.371, 11.947], [2.025, 4.797, 12.706], [3.737, 3.182, 12.708], [0.687, 1.616, 14.971]]}, "notes_on_the_results": {"known_limit": "Where our DFT code holds a lanthanide's 4f shell in the core, it uses pslibrary's PAW files with an added f projector. That projector was set by agreement with VASP, so a repeat in VASP isn't wholly independent. "}, "run_times": ["melt and quench of 2 cells with the learned potential PET-MAD, 64 runs (154 atoms): 2,962 to 6,970 s each on 4 vCPUs (AMD EPYC).", "r²SCAN relaxation in our DFT code, 128 runs (154 atoms): 125 to 928 s each on 16 vCPUs (AMD EPYC, Intel Xeon).", "HSE06 single point in our DFT code, 4 runs (154 atoms): 391 to 704 s each on 16 vCPUs (AMD EPYC, Intel Xeon)."]}